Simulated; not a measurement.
{"material": "amorphous SiO₂/largely crystalline HfO₂ with an oxide layer of 75% Be and 25% Ta", "family": "dipole layers between amorphous silica and largely crystalline hafnia", "design": {"dopant": "Be", "codopant": "Ta", "share": 25}, "added_cations_1e14_per_cm2": {"Be": 5.44, "Ta": 1.81}, "method": "Learned potentials made this structure. NEP89 quenched the two films, and PET-MAD relaxed them, and then, with every mass set to 25 u, melted the middle of the stack at 5000 K, held it at 3200 K for 4.5 ps, cooled it to 1400 K in 9 ps and then to 100 K, and relaxed it. r²SCAN at 500 eV (PAW, Γ point, dipole correction) then relaxed it for up to 12 steps, towards 0.12 eV/Å. Atoms tagged 0 stayed where the potentials put them, and those tagged 2 moved as one body. The undoped stacks' and crystalline oxides' values were calculated beforehand in the DFT code, with the same PAW files. A threshold shift is the vacuum step of a blank, which is the same stack with a layer of HfO₂, less this stack's.", "check_against_measurements": "This method missed its check: for six elements, differences between mean shifts were 0.32 V off, where 0.25 was allowed and predicting no change gives 0.44. That supports a large change's direction, and not its size. The other quantities are unchecked. No measured shift was compared for Be.", "limits": "There is no silicon channel, gate metal or fixed charge, and the layer was put at the interface by hand. The potentials have no explicit long-range electrostatics. PET-MAD's energies favour large dipoles more than r²SCAN's do, so it probably exaggerates differences between layers. The slab's free faces can set its gap. The melt's height is fixed by an assumed volume for each oxide, which the added thickness mostly repeats.", "note": "This is one small glass. Its step scatters from glass to glass by 0.6 to 1.2 V, depending on the layer, so only the mean of many is a prediction. A state's shares are as the DFT code divides it among the atoms, and another division would give other shares.", "zero_of_the_shifts": "The blank only adds HfO₂ to HfO₂, which should shift nothing, yet its vacuum step lies 0.26 ± 0.05 V from that of the stack with no layer, for an unknown cause. So the zero of these shifts is unsure by about that much, and those from the blank were mostly more negative than the measured ones.", "threshold_shift_of_all_cells_V": {"mean": 0.172, "standard_error": 0.075, "cells": 128, "mean_from_the_stack_with_no_layer": 0.437}, "r2SCAN": {"vacuum_step_hafnia_less_silica_eV": -1.265, "slab_gap_eV": 4.166, "highest_filled_state_shares": {"O": 0.94, "Si": 0.02, "Hf": 0.0, "Be": 0.04, "Ta": 0.0}, "lowest_empty_state_shares": {"O": 0.39, "Si": 0.02, "Hf": 0.09, "Be": 0.01, "Ta": 0.49}, "threshold_shift_V": -0.03, "largest_force_left_eV_per_angstrom": 0.113, "dopants": {"Be": {"effective_coordination_number": 3.16, "oxygen_bond_angstrom": 1.588, "share_of_its_oxygens_on_Si": 0.6, "share_of_its_oxygens_on_Hf": 0.4}, "Ta": {"effective_coordination_number": 4.51, "oxygen_bond_angstrom": 1.897, "share_of_its_oxygens_on_Si": 0.33, "share_of_its_oxygens_on_Hf": 0.44}}, "Si_O_Si_bridges": 40, "oxygens_on_one_Si": 16, "O_O_bonds": 0}, "structure_from_the_learned_potentials": {"cell_angstrom": [10.5, 10.5, 28.0], "elements": "O O Si O O O O Si O O O Si O O O Si O Si Si O O O O O O O Si O Si Si O O O Si O O Si O Si O Si O O O O Si O O Si O Si O O O O Si O O Si O O Si Si O O Si Si O Si Si O O O O Hf O O O O O O O O O Hf Hf O Hf Hf O O Hf O Hf O O O Hf O Hf Hf O O O O O O Hf Hf O O O Hf Hf O O Hf O Hf O O Hf O O O Hf O O O O Hf Hf O Hf O O O Hf O O O O Hf Hf Be O O Be O Ta O O O O Be Be Ta O O Be Be O O", "tags": "1000100110000110010010110010011010101111100110011111001110000100111100112212111222122212111221121121212122212211121212112222122111122211211121211111111111111111111", "positions_angstrom": [[6.459, 9.248, 9.908], [10.329, 9.98, 5.501], [3.38, 1.358, 6.204], [6.757, 5.049, 8.398], [0.802, 9.559, 9.979], [6.169, 8.656, 5.701], [4.841, 9.188, 7.883], [3.675, 8.536, 11.966], [4.558, 4.701, 12.909], [3.032, 5.545, 5.276], [8.821, 7.913, 5.577], [7.364, 7.682, 6.245], [7.902, 3.769, 6.429], [7.861, 6.973, 10.109], [3.568, 5.71, 10.43], [0.332, 0.782, 6.32], [10.494, 8.426, 7.61], [4.006, 2.166, 9.253], [10.331, 9.633, 8.699], [9.469, 2.91, 8.425], [8.792, 4.582, 10.237], [4.723, 3.605, 9.026], [6.276, 4.968, 10.838], [4.799, 0.779, 9.761], [10.488, 4.592, 6.721], [1.016, 7.548, 5.31], [10.057, 3.714, 9.728], [3.54, 8.05, 5.939], [9.413, 3.357, 6.865], [5.307, 1.14, 15.252], [0.278, 2.858, 10.873], [0.295, 0.471, 7.923], [10.156, 4.915, 15.614], [10.304, 8.426, 5.979], [2.275, 9.293, 12.165], [1.853, 0.997, 5.884], [0.928, 8.734, 11.377], [4.098, 1.019, 14.186], [2.555, 1.618, 14.253], [8.726, 2.57, 15.251], [1.82, 3.047, 11.469], [9.912, 2.078, 5.997], [6.963, 6.157, 5.941], [6.364, 6.936, 12.743], [0.78, 4.771, 9.222], [3.625, 4.202, 6.042], [1.872, 6.428, 7.442], [1.098, 7.177, 11.003], [7.669, 8.391, 9.327], [6.653, 8.68, 14.963], [7.479, 5.426, 9.809], [2.792, 2.435, 10.312], [3.558, 1.579, 7.811], [3.666, 2.724, 5.353], [2.294, 5.555, 14.61], [4.974, 9.686, 9.451], [4.044, 8.734, 10.406], [4.324, 0.111, 5.737], [2.386, 6.914, 5.958], [5.187, 4.408, 6.41], [7.48, 7.823, 7.844], [5.724, 7.931, 13.852], [4.714, 9.126, 6.282], [2.556, 3.998, 7.266], [10.341, 9.273, 12.504], [7.927, 2.027, 13.944], [3.129, 6.865, 14.32], [2.113, 2.272, 12.835], [6.7, 4.818, 6.787], [1.29, 4.928, 7.678], [9.164, 9.977, 14.579], [8.86, 9.475, 9.332], [6.262, 5.645, 22.659], [1.012, 8.399, 20.899], [0.955, 5.581, 18.616], [1.003, 5.672, 20.708], [2.515, 1.504, 18.148], [5.502, 2.664, 15.719], [2.652, 6.949, 18.881], [4.515, 8.401, 20.887], [4.514, 0.426, 20.702], [6.262, 0.395, 22.655], [7.976, 4.791, 16.97], [2.759, 5.647, 22.653], [9.764, 9.519, 21.196], [8.01, 1.682, 22.292], [1.041, 3.875, 17.365], [8.01, 6.931, 22.289], [0.943, 0.225, 18.482], [0.965, 9.487, 16.85], [8.733, 1.242, 12.806], [4.512, 1.684, 22.286], [4.51, 3.15, 20.897], [4.376, 0.529, 18.518], [6.258, 4.67, 19.09], [9.761, 8.084, 22.724], [4.857, 9.013, 12.972], [6.22, 3.597, 17.331], [6.259, 8.086, 22.711], [4.545, 6.116, 18.666], [4.511, 6.936, 22.281], [5.012, 0.116, 16.558], [6.259, 2.836, 22.72], [6.24, 9.972, 18.907], [1.007, 3.147, 20.896], [9.758, 5.642, 22.659], [8.017, 8.396, 20.899], [6.363, 8.586, 17.192], [9.757, 4.266, 21.189], [9.758, 2.834, 22.717], [6.367, 7.206, 18.747], [9.901, 6.89, 18.706], [8.149, 6.055, 18.661], [2.758, 4.267, 21.189], [1.358, 6.491, 16.811], [2.765, 8.086, 22.71], [0.526, 9.256, 14.76], [9.765, 0.394, 22.668], [9.53, 3.299, 16.991], [4.45, 7.861, 17.256], [2.759, 2.835, 22.716], [2.764, 9.518, 21.185], [8.017, 0.42, 20.711], [4.512, 5.671, 20.704], [9.727, 9.8, 19.124], [1.01, 1.682, 22.288], [2.766, 0.394, 22.653], [7.948, 7.286, 16.824], [2.396, 8.16, 15.023], [7.703, 2.354, 17.93], [2.994, 3.303, 17.314], [6.261, 4.267, 21.191], [8.008, 3.143, 20.896], [1.008, 6.933, 22.288], [4.831, 2.402, 18.263], [9.633, 4.376, 18.993], [8.009, 5.67, 20.707], [2.458, 8.116, 17.251], [2.829, 4.457, 19.094], [2.784, 9.632, 18.901], [1.007, 0.424, 20.707], [10.045, 1.478, 17.803], [6.268, 9.519, 21.186], [8.209, 0.508, 18.491], [7.736, 9.995, 15.192], [4.706, 6.982, 14.733], [2.578, 2.659, 15.483], [4.656, 4.802, 9.926], [4.501, 4.842, 17.103], [6.332, 4.956, 12.812], [1.496, 0.43, 14.513], [7.041, 3.21, 13.201], [1.958, 4.65, 11.759], [9.973, 7.406, 14.723], [1.885, 5.871, 10.647], [9.336, 10.39, 13.053], [8.776, 6.222, 15.448], [6.821, 0.82, 14.584], [3.289, 7.006, 12.633], [3.41, 5.398, 12.008], [1.129, 5.541, 15.586], [7.529, 5.493, 14.323], [7.774, 10.052, 16.818]]}, "structure_after_r2SCAN": {"cell_angstrom": [10.5, 10.5, 28.0], "elements": "O O Si O O O O Si O O O Si O O O Si O Si Si O O O O O O O Si O Si Si O O O Si O O Si O Si O Si O O O O Si O O Si O Si O O O O Si O O Si O O Si Si O O Si Si O Si Si O O O O Hf O O O O O O O O O Hf Hf O Hf Hf O O Hf O Hf O O O Hf O Hf Hf O O O O O O Hf Hf O O O Hf Hf O O Hf O Hf O O Hf O O O Hf O O O O Hf Hf O Hf O O O Hf O O O O Hf Hf Be O O Be O Ta O O O O Be Be Ta O O Be Be O O", "tags": "1000100110000110010010110010011010101111100110011111001110000100111100112212111222122212111221121121212122212211121212112222122111122211211121211111111111111111111", "positions_angstrom": [[6.436, 9.234, 9.912], [10.329, 9.98, 5.501], [3.38, 1.358, 6.204], [6.757, 5.049, 8.398], [0.811, 9.53, 9.961], [6.169, 8.656, 5.701], [4.841, 9.188, 7.883], [3.594, 8.422, 11.918], [4.441, 4.531, 12.786], [3.032, 5.545, 5.276], [8.821, 7.913, 5.577], [7.364, 7.682, 6.245], [7.902, 3.769, 6.429], [7.829, 6.974, 10.115], [3.497, 5.662, 10.356], [0.332, 0.782, 6.32], [10.494, 8.426, 7.61], [4.007, 2.162, 9.246], [10.331, 9.633, 8.699], [9.469, 2.91, 8.425], [8.783, 4.595, 10.238], [4.723, 3.605, 9.026], [6.237, 4.918, 10.781], [4.781, 0.766, 9.763], [10.488, 4.592, 6.721], [1.016, 7.548, 5.31], [10.033, 3.711, 9.723], [3.54, 8.05, 5.939], [9.413, 3.357, 6.865], [5.153, 0.903, 15.124], [0.223, 2.806, 10.84], [0.295, 0.471, 7.923], [10.006, 4.705, 15.503], [10.304, 8.426, 5.979], [2.194, 9.167, 12.145], [1.853, 0.997, 5.884], [0.864, 8.638, 11.318], [3.949, 0.788, 14.051], [2.422, 1.413, 14.139], [8.563, 2.339, 15.115], [1.766, 2.974, 11.42], [9.912, 2.078, 5.997], [6.963, 6.157, 5.941], [6.255, 6.75, 12.665], [0.772, 4.764, 9.221], [3.625, 4.202, 6.042], [1.872, 6.428, 7.442], [1.022, 7.095, 10.906], [7.656, 8.394, 9.327], [6.547, 8.447, 14.887], [7.463, 5.428, 9.809], [2.757, 2.41, 10.264], [3.558, 1.579, 7.811], [3.666, 2.724, 5.353], [2.157, 5.374, 14.503], [4.95, 9.671, 9.454], [3.995, 8.708, 10.378], [4.324, 0.111, 5.737], [2.386, 6.914, 5.958], [5.187, 4.408, 6.41], [7.48, 7.823, 7.844], [5.611, 7.722, 13.776], [4.714, 9.126, 6.282], [2.556, 3.998, 7.266], [10.235, 9.12, 12.415], [7.76, 1.794, 13.814], [3.004, 6.681, 14.233], [2.017, 2.139, 12.752], [6.7, 4.818, 6.787], [1.29, 4.928, 7.678], [9.025, 9.788, 14.49], [8.853, 9.473, 9.329], [6.073, 5.395, 22.527], [0.823, 8.149, 20.767], [0.777, 5.335, 18.484], [0.814, 5.421, 20.575], [2.349, 1.266, 18.054], [5.358, 2.425, 15.591], [2.476, 6.702, 18.769], [4.326, 8.15, 20.755], [4.325, 0.175, 20.57], [6.073, 0.144, 22.523], [7.806, 4.561, 16.833], [2.57, 5.396, 22.521], [9.575, 9.268, 21.064], [7.821, 1.432, 22.16], [0.876, 3.633, 17.232], [7.822, 6.68, 22.157], [0.756, -0.004, 18.353], [0.795, 9.26, 16.732], [8.577, 1.027, 12.673], [4.323, 1.433, 22.154], [4.321, 2.899, 20.764], [4.199, 0.286, 18.39], [6.08, 4.42, 18.961], [9.572, 7.833, 22.592], [4.775, 8.85, 12.937], [6.061, 3.362, 17.201], [6.07, 7.836, 22.579], [4.374, 5.88, 18.546], [4.322, 6.685, 22.148], [4.845, -0.117, 16.423], [6.07, 2.586, 22.588], [6.065, 9.731, 18.784], [0.818, 2.896, 20.764], [9.57, 5.391, 22.527], [7.828, 8.145, 20.767], [6.202, 8.347, 17.092], [9.568, 4.015, 21.057], [9.569, 2.584, 22.585], [6.194, 6.96, 18.637], [9.725, 6.631, 18.594], [7.972, 5.8, 18.539], [2.569, 4.017, 21.057], [1.188, 6.272, 16.698], [2.576, 7.835, 22.578], [0.386, 9.066, 14.662], [9.576, 0.143, 22.536], [9.365, 3.064, 16.847], [4.284, 7.637, 17.154], [2.57, 2.585, 22.584], [2.576, 9.268, 21.053], [7.828, 0.17, 20.579], [4.324, 5.42, 20.572], [9.548, 9.573, 18.996], [0.821, 1.432, 22.156], [2.577, 0.144, 22.521], [7.807, 7.062, 16.739], [2.266, 7.966, 14.94], [7.547, 2.133, 17.806], [2.829, 3.059, 17.218], [6.072, 4.017, 21.058], [7.819, 2.892, 20.764], [0.819, 6.682, 22.156], [4.678, 2.144, 18.127], [9.455, 4.122, 18.859], [7.82, 5.42, 20.575], [2.296, 7.89, 17.158], [2.645, 4.209, 18.973], [2.594, 9.386, 18.773], [0.818, 0.174, 20.575], [9.871, 1.239, 17.657], [6.079, 9.268, 21.053], [8.036, 0.287, 18.37], [7.59, 9.774, 15.095], [4.582, 6.776, 14.652], [2.46, 2.426, 15.385], [4.641, 4.806, 9.895], [4.333, 4.605, 16.988], [6.221, 4.762, 12.735], [1.334, 0.25, 14.389], [6.879, 2.989, 13.08], [1.897, 4.575, 11.703], [9.825, 7.212, 14.601], [1.81, 5.791, 10.566], [9.21, 10.201, 12.965], [8.644, 6.029, 15.349], [6.664, 0.58, 14.454], [3.188, 6.879, 12.558], [3.334, 5.299, 11.917], [0.978, 5.335, 15.47], [7.399, 5.277, 14.237], [7.608, 9.831, 16.711]]}, "run_times": ["melt and quench of 2 cells with the learned potential PET-MAD, 64 runs (163 atoms): 3,108 to 7,064 s each on 4 vCPUs (AMD EPYC).", "r²SCAN relaxation, 128 runs (163 atoms): 104 to 1,560 s each on 16 vCPUs (AMD EPYC, Intel Xeon).", "HSE06 single point, 4 runs (163 atoms): 369 to 661 s each on 16 vCPUs (AMD EPYC, Intel Xeon)."]}